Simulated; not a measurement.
{"formula": "La2PtZn2", "space_group": "C2/m", "property": "optical response and colour of a metal", "method": {"name": "r²SCAN", "program": "dft", "known_error": "In our tests on 21 metals, its reflectance near 633 nm missed the measured one by 4 percentage points in the median, but by 19 to 28 in copper, TiN and AuAl₂, and in an earlier test by 38 in VN."}, "notes": ["The spectrum is that of independent particles, without local fields or spin–orbit coupling. The free electrons' damping isn't calculated, but taken as 0.1 eV. The transitions between bands are smeared by 0.1 eV, and their lifetimes, which would smooth peaks and dips, are left out.", "A reflectance is a flat surface's at normal incidence, and the colour is that of its mirror reflection in daylight. They and ε are means over polarisations. The film is free-standing and has that mean ε, and the sunlight is AM1.5G. The sphere is far smaller than the wavelength, and a value for a range is a mean over photon energy.", "r²SCAN misplaces the f levels of La, so the transitions from or to them are unreliable.", "The lowest plasmon is taken as the first energy at which ε₁ rises through zero with an ε₂ under 2, or under 5 if that zero is sharp. The strongest peak of energy loss can lie far higher. Over 8 eV ε₁ often grazes zero, so the plasmon can be many eV wide, and another zero could have counted. Its energy hasn't been tested against measurement."], "values": {"unscreened_plasma_energy_of_free_electrons_eV": 3.28, "least_unscreened_plasma_energy_over_polarisations_eV": 2.67, "polarisation_of_plasmon_and_onset": "in the direction in which the crystal conducts best", "lowest_plasmon_eV": 12.16, "interband_onset_eV": null, "reflectance_percent": {"450 nm": 46, "550 nm": 56, "633 nm": 67, "650 nm": 68}, "permittivity_at_633_nm": {"ε1": -10, "ε2": 12}, "interband_ε2": {"0.5 eV": 94, "0.75 eV": 56, "1 eV": 39, "1.25 eV": 31, "1.5 eV": 23, "2 eV": 11, "3 eV": 6.8, "5 eV": 5.2}, "plasmonic_quality_−ε1/ε2_at_633_nm": 0.87, "colour_CIELAB": {"L*": 80, "a*": 3, "b*": 11, "C*": 12}, "sunlight_absorbed_by_an_opaque_piece_percent": 36, "daylight_through_a_10_nm_film_percent": 39, "width_of_hyperbolic_range_eV": 0.0, "absorption_of_a_small_sphere_in_water_um2_per_um3": {"400 to 700 nm": 28, "700 to 1350 nm": 4.7}, "mean_interband_ε2_from_800_to_2500_nm": 44}, "structure": {"cell": {"a": 11.169, "b": 4.267, "c": 11.676, "beta": 117.46}, "sites": [["La", "4i", 0.0654, 0, 0.3599], ["La", "4i", 0.2054, 0, 0.1168], ["Pt", "4i", 0.2621, 0, 0.6855], ["Zn", "4i", 0.3783, 0, 0.4179], ["Zn", "4i", 0.4914, 0, 0.1137]], "relaxed_in": "r²SCAN", "starting_structure": "a calculated one from the Alexandria database"}, "ground_state": {"method": "r²SCAN", "program": "dft", "energy_above_hull_meV_per_atom": 54, "magnetic_order": "none"}, "notes_on_the_results": {"notes": ["The free electrons' plasma energy is 3.28 eV (3.7 along b, 3.4 at 8° from a and 2.7 nearly perpendicular to the ab plane). The plasmon is given for light polarised in the direction in which the crystal conducts best. That polarisation's ε₁ first rises through zero at 3.46 eV, but with an ε₂ of 7.7 that is too damped to count as a plasmon. The lowest zero that is sharp, or has little loss, is the plasmon at 12.16 eV.", "Up to 8 eV, the mean ε₂ of the transitions between bands has a local peak of 9.5 at 3.9 eV. For light polarised in the direction in which the crystal conducts best, the ε₂ of the transitions between bands is already over 1 at 0.3 eV, the lowest energy that is looked at, so no onset is given. A clear window, in which it stays under 1 just above the plasmon, is looked for only where the plasmon lies under 5 eV.", "At 633 nm, depending on the polarisation, the reflectance runs from 64 to 71%, a contrast of 6 points by the unrounded values.", "The absorption of a small sphere of it in water has no strong, clear peak between 0.5 and 5 eV, but rises to 81 μm² per μm³ by 5 eV. The sphere's plasmon needs ε₁ near −3.5 and a small ε₂.", "From 2.73 eV to 3.93 eV, ε₁ is negative for one polarisation and positive for another, and that is the widest of several such stretches. But to count as hyperbolic it has to be larger in size than ε₂ in both, and no such range is 0.05 eV wide. Within that stretch it comes nearest at 3.09 eV, where ε is −1.4 + 6.1i along b and 1.8 + 7.9i nearly perpendicular to the ab plane."]}, "run_times": {"this_property": ["r²SCAN single point with independent-particle optics (10 atoms, 288 k-points, 144-point k-mesh for the optics, 193 bands, k·p interpolation between the k-points): 59 s on 16 vCPUs (AMD EPYC)."]}}